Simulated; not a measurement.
{"formula": "AgMg2AlTe4", "space_group": "I-42m", "property": "point defect", "of": {"defect": "Ag on Mg's site"}, "method": {"name": "r²SCAN+rVV10 supercell at one k-point, searched from several starting structures in PBEsol, corrected for its size, and set against HSE06's band edges", "program": "VASP 6.6.1, with our DFT code for the band edges and the permittivity, and pydefect 0.10.1 for the correction", "known_error": "This sort of defect wasn't checked systematically, but donors' levels deeper than 0.1 eV were 0.4 eV from measured ones on average, and anion vacancies' 0.6 eV; formation energies were 0.5 eV off for Schottky and Frenkel pairs, nearly all in halides, and a like calculation of neutral oxygen vacancies was 0.8 eV off."}, "notes": ["Charges from +3 to −3 were calculated, in a supercell of 48 atoms whose images lie 11.9 Å apart. There, at one mean-value k-point, away from Γ, VASP relaxed 20 defect structures with PBEsol, and then, with r²SCAN+rVV10, the best at each charge that the defect held. A relaxation stops, often at its first step in the second functional, once it is predicted to gain under 4 meV more in the first or 8 meV in the second, and that gain is counted. One that runs out of steps may have up to 50 meV left. The size correction (after Kumagai and Oba) uses a static permittivity of 8.0 to 8.1 by axis.", "Where Ag has a partly filled d or f shell, its levels are less sure, since r²SCAN misplaces such a shell.", "Each charge's spin was chosen at a k-point that splits degenerate levels, and in PBEsol unless another came close there, so a higher one may be the true one. Only the nearest neighbours are listed, so longer bonds may be left out. HSE06 often makes so wide a gap too narrow, by a few tenths of an eV or, in the widest, by over 2 eV, so levels may lie further from one edge or both than is given, and one just inside the true gap may be missed. The edges' error also passes into the formation energies of charged states, and of those with a shallow or localised carrier.", "The remaining notes are on the crystal's structure and ground state.", "r²SCAN+rVV10 puts Cu's and Ag's filled d levels too high, so such a compound's gap is typically 0.6 to 1.1 eV too narrow, and can close.", "With spin–orbit coupling a gap in r²SCAN+rVV10 is usually too narrow, so it needn't be nearer the real one than the gap without."], "caution": "Some of these results are doubtful; see the notes after them.", "values": {"host_band_gap_eV": 2.68, "stable_charges": [0, -1], "further_charges_may_be_stable": true, "transition_levels": [{"charges": "0/-1", "above_valence_band_eV": 0.66, "below_conduction_band_eV": 2.02}], "formation_energy_with_fermi_level_at_valence_band_top_eV": {"0": 0.73, "-1": 1.39}, "formation_energy_with_fermi_level_in_mid_gap_eV": 0.05, "growth_for_these_energies": {"favours_the_defect": "most", "chemical_potentials_from_elements_at_0_K_eV": {"Ag": -0.08, "Mg": -1.97}, "in_equilibrium_with": ["the phases into which the crystal would decompose, in its place", "solid MgTe from the Materials Project", "solid Ag₂Te from the Materials Project", "solid MgTe₂ from the Materials Project"]}, "opposite_growth": {"chemical_potentials_from_elements_at_0_K_eV": {"Ag": 0.0, "Mg": -1.64}, "in_equilibrium_with": ["the phases into which the crystal would decompose, in its place", "elemental Ag", "solid AgAlTe₂ from the Materials Project", "solid MgAl₂Te₄ (structure by analogy)"], "adds_to_formation_energy_eV": 0.26}, "unpaired_electrons": {"0": 1, "-1": 0}, "capture_of_a_carrier": {"charge_before": 0, "captures": "electron", "zero_phonon_line_eV": 2.02, "relaxation_energy_eV": 0.1, "mean_phonon_energy_meV": null, "huang_rhys_factor": null, "classical_barrier_to_nonradiative_capture_eV": null, "emission_peak_if_radiative_eV": 1.92, "emission_width_at_300_K_eV": 0.17}}, "structure": {"cell": {"a": 6.402, "c": 12.414}, "sites": [["Ag", "2a", 0, 0, 0], ["Mg", "4d", 0, 0.5, 0.25], ["Al", "2b", 0, 0, 0.5], ["Te", "8i", 0.2378, 0.2378, 0.3794]], "relaxed_in": "r²SCAN+rVV10", "starting_structure": "a calculated one from the Alexandria database"}, "ground_state": {"method": "r²SCAN+rVV10", "program": "our DFT code", "energy_above_hull_meV_per_atom": 6, "magnetic_order": "none"}, "notes_on_the_results": {"notes": ["Aligned by the mean electrostatic potential, HSE06's valence-band top lies 0.31 eV below r²SCAN+rVV10's, and its conduction-band bottom 0.07 eV above r²SCAN+rVV10's, whose gap is 2.30 eV with the supercell's settings. These values leave out spin–orbit coupling, which narrows the ground state's gap by 0.19 eV. Unless it is said below, a deep level stays put while those edges move, so its depth changes by that edge's shift.", "At a charge of −1, it has 4 Te at 2.78 Å, where Mg had 4 Te at 2.78 Å. At a charge of 0, with one unpaired electron and 60% of the atoms' spin on five Te and one Ag, it has 4 Te at 2.77 Å, where Mg had 4 Te at 2.78 Å. At a charge of +1, with two unpaired electrons and 49% of the atoms' spin on four Te and one Ag, it has 4 Te at 2.76 to 2.78 Å, where Mg had 4 Te at 2.78 Å.", "These energies put the crystal 6 meV per atom above its competing phases of other formulas, which is within the functional's error, so it is taken as level with them, which narrows the chemical potentials' range or fixes them.", "At a charge of 0 the defect can capture an electron from the conduction-band bottom, which frees 2.02 eV. The atoms then move, by 1.2 amu^½ Å in mass-weighted distance, and give 0.10 eV to phonons, so the emission peaks at 1.92 eV. Of that relaxation, 0.06 eV is the correction for the cell's size, mostly for the ions' polarisation beyond it. The motion and its forces are only those within the cell. They relax too little within the cell for the phonons' energy to be told from noise, but by a classical estimate the band is 0.17 eV wide at half its height at 300 K. As it came, that energy is 31 meV, for a Huang–Rhys factor of 3.4, which is only for information. The two states' parabolas cross 8.9 eV up, which is the classical barrier to capture without light. Any error in HSE06's gap passes into these energies. With so little relaxation the barrier can't be told from noise either. In our tests in GaN, this method's emission peaks were 0.15 to 0.9 eV too low.", "These further numbers aren't settled. At a charge of 0 the search for a trapped hole found one that is bound by 0.68 eV, but only 18% of it lies on its leading atom. The distortion that traps the hole costs 0.12 eV, so that its light would peak at 1.88 eV.", "The energy at a charge of +1 turns on whether one of its orbitals shifts with a band edge from r²SCAN to HSE06, so neither that nor its levels are settled. Whether a charge more positive than 0 is stable isn't known, since that turns on an energy that this method can't give.", "These numbers aren't settled, and are only for information. With the Fermi level at the valence-band top, the formation energy came out at 2.43 eV at a charge of +3, 1.34 eV at +2 and 0.52 eV at +1. Counted from the valence-band top, the runs put the level (+1/0) at 0.20 eV.", "With the Fermi level less than 1.29 eV below the conduction-band bottom its energy is below zero, so it would form until it had pushed the Fermi level back."]}, "run_times": {"this_property": ["Our DFT code, r²SCAN single point, 2 runs (8 atoms): 10 s (36 k-points) and 26 s (147 k-points) on 4 vCPUs.", "Our DFT code, r²SCAN single point with band energies, 3 runs (8 atoms): from 5 s (75 k-points, bands at 4 k-points) to 17 s (36 k-points, bands at 39 k-points) on 4 vCPUs (Intel Xeon 6975P-C), summing to 30 s.", "Our DFT code, HSE06 single point with band energies (8 atoms, 75 k-points, bands at 3 k-points): 78 s on 16 vCPUs (AMD EPYC).", "Our DFT code, r²SCAN DFPT Γ-point phonons, permittivity and Born charges with their ground state (8 atoms, 75 k-points, 7×7×7 k-mesh for the density and further k-points of its own for the field's response): 43 s on 16 vCPUs (AMD EPYC).", "pydefect, finite-size charge corrections, 30 runs: 2 to 3 s each on 4 vCPUs (AMD EPYC), summing to 75 s.", "Its runs, timed or not, include those on the perfect crystal, and any on an element, but not those behind its hull of competing phases."]}}